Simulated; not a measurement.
{"formula": "Nb2C", "space_group": "P-3m1", "property": "lattice thermal conductivity", "of": {"temperature_K": 600}, "method": {"name": "the phonons' Boltzmann equation with three-phonon, four-phonon and isotope scattering but none by electrons, and wave-like tunnelling between branches, on forces from r²SCAN", "program": "The DFT code, phono3py 4.13 and FourPhonon 1.3, with our own scripts for the force constants", "known_error": "In our test on six metals, against the lattice's part in published calculations that have the electrons' scattering, three came within 15% and three were about 2 to 4 times too high, and four carbides and nitrides that we checked for their high values were 4 to 9 times too high."}, "notes": ["The conductivity is a mean over directions, for the perfect lattice as it is at 0 K, whether or not that survives to this temperature.", "The force constants were fitted to the forces in 96 randomly displaced supercells, without the long-range forces of Born charges, which need a gap.", "In r²SCAN the crystal has no gap, or one of under 0.1 eV. Heat that electrons carry, which is most of a good metal's, is left out, and so is their scattering of phonons. In our test, InAs, InSb and black phosphorus, whose calculated gaps are under 0.1 eV, came within 13% of their measured conductivities. Cu, TiC and θ-TaN came within 15% of the lattice's part in published calculations that have that scattering, but W was 4 times as high. Al was about 2 to 3.5 times as high as published even without it. TiN, HfN, TaC and NbC, which were checked for their high values, were 4 to 9 times as high as published lattice parts.", "The strongest bonds set the cubic forces' share, which says little of a loosely held atom.", "The carriers' medians are weighted by the heat that each mode carries, and that of the free path needn't be the product of the other two. These medians follow whichever modes still carry the heat, so more scattering can raise them.", "The carriers' speed along a direction is only its part that way, and the figures that name no direction are of the mean.", "Branches are counted from the lowest at each wavevector.", "The phonons' mesh has 5,733 wavevectors, and a listed mode's share of the heat is that of all its equivalent wavevectors together. The modes nearest Γ also stand for the longer waves that the mesh misses, so their shares, and those of the lowest frequencies, depend on the mesh. The four-phonon rates are sampled at random, so the lifetime and share of a mode that is scattered mostly that way can be far off.", "The grains' walls are taken to scatter every phonon.", "The heat capacity and the diffusivity too are the vibrations' alone.", "The supercells' electrons are smeared by 0.2 eV, which weakens any anomaly that comes from the Fermi surface.", "Wavevectors q are in the reciprocal axes of the conventional cell.", "The remaining notes are on the crystal's structure and ground state.", "A real form can lie above another if it is made at high pressure or temperature. DFT can also misrank two forms, as r²SCAN puts rutile above anatase, and hcp Co above bcc."], "caution": "Some of these results are doubtful; see the notes after them.", "values": {"conductivity_W_per_m_K": 67, "conductivity_by_axis_W_per_m_K": {"a": 88, "b": 88, "c": 25}, "isotopically_pure_conductivity_W_per_m_K": 67, "conductivity_in_100_nm_grains_W_per_m_K": 37, "lattice_thermal_diffusivity_mm2_per_s": 24, "isochoric_heat_capacity_MJ_per_m3_K": 2.74, "heat_carriers": {"median_free_path_nm": 80, "median_speed_km_per_s": 2.8, "median_lifetime_ps": 19, "percent_of_heat_capacity_that_carries_half_the_heat": 11}, "heat_carriers_along_the_best_direction": {"median_speed_km_per_s": 2.1, "median_lifetime_ps": 18, "percent_of_heat_capacity_that_carries_half_the_heat": 6.2}, "heat_carriers_along_the_worst_direction": {"median_speed_km_per_s": 2.0, "median_lifetime_ps": 20, "percent_of_heat_capacity_that_carries_half_the_heat": 2.2}, "frequency_below_which_heat_is_carried_cm-1": {"50%": 162, "90%": 223}, "percent_of_heat_by_frequency_cm-1": {"0 to 25": 1, "25 to 50": 6, "50 to 75": 3, "75 to 100": 5, "100 to 125": 11, "125 to 150": 16, "150 to 175": 17, "175 to 200": 17, "200 to 225": 15, "225 to 250": 7, "over 250": 3}, "percent_of_heat_by_branch": {"1": 25, "2": 26, "3": 21, "4": 16, "5": 10, "6": 2, "7 to 9": 1}, "modes_that_carry_the_most_heat": [{"branch": 3, "at": "q = (1/21, 0, 0)", "equivalent_wavevectors": 6, "frequency_cm-1": 43, "speed_km_per_s": 7.4, "lifetime_ps": 47, "percent_of_heat": 1.2}, {"branch": 3, "at": "q = (0, 0, 1/13)", "equivalent_wavevectors": 2, "frequency_cm-1": 38, "speed_km_per_s": 7.3, "lifetime_ps": 120, "percent_of_heat": 1.0}, {"branch": 2, "at": "q = (0, 1/21, 1/13)", "equivalent_wavevectors": 6, "frequency_cm-1": 33, "speed_km_per_s": 4.8, "lifetime_ps": 63, "percent_of_heat": 0.6}, {"branch": 2, "at": "q = (1/21, 0, 1/13)", "equivalent_wavevectors": 6, "frequency_cm-1": 35, "speed_km_per_s": 4.7, "lifetime_ps": 56, "percent_of_heat": 0.5}, {"branch": 2, "at": "q = (1/21, 0, 0)", "equivalent_wavevectors": 6, "frequency_cm-1": 25, "speed_km_per_s": 4.5, "lifetime_ps": 49, "percent_of_heat": 0.5}, {"branch": 3, "at": "q = (0, 1/21, 1/13)", "equivalent_wavevectors": 6, "frequency_cm-1": 55, "speed_km_per_s": 6.9, "lifetime_ps": 23, "percent_of_heat": 0.4}, {"branch": 3, "at": "q = (1/21, 0, 1/13)", "equivalent_wavevectors": 6, "frequency_cm-1": 47, "speed_km_per_s": 6.1, "lifetime_ps": 30, "percent_of_heat": 0.4}, {"branch": 3, "at": "q = (2/21, 1/21, 0)", "equivalent_wavevectors": 12, "frequency_cm-1": 109, "speed_km_per_s": 6.3, "lifetime_ps": 18, "percent_of_heat": 0.4}], "heat_capacity_weighted_anharmonic_linewidth_percent_of_frequency": 0.31, "cubic_forces_at_classical_thermal_displacements_percent_of_harmonic": 16, "four_phonon_percent_of_heat_carrying_phonons_scattering": 18, "tunnelling_percent_of_conductivity": 0}, "structure": {"cell": {"a": 3.133, "c": 4.983}, "sites": [["Nb", "2d", "1/3", "2/3", 0.2504], ["C", "1a", 0, 0, 0]], "relaxed_in": "r²SCAN", "starting_structure": "a calculated one from the Materials Project"}, "ground_state": {"method": "r²SCAN", "program": "dft", "energy_above_hull_meV_per_atom": 11, "magnetic_order": "none"}, "notes_on_the_results": {"notes": ["Its phonons live so long that scattering by electrons, which is left out, may well dominate. So the conductivity may be several times too high, and fall too fast with temperature.", "The conductivity would be 66% higher without four-phonon scattering, and 39% lower in the relaxation-time approximation. The rise without four-phonon scattering is more than those collisions' share suggests, partly since it rests on modes with little other scattering, which are sampled coarsely.", "Our own correction for the longest sound waves, which phono3py's mesh samples poorly, gives 2% of the conductivity.", "A separate calculation of its harmonic spectrum, by frozen waves, found no imaginary mode at its own wavevectors.", "The remaining notes are on the crystal's structure and ground state.", "The crystal lies 11 meV per atom above another structure of this formula, one from the Materials Project in space group Pnma."]}, "run_times": {"this_property": ["Drawing of randomly displaced supercells: 1 s on 4 vCPUs (AMD EPYC).", "r²SCAN single point, 98 runs: from 6 s (18 atoms, 72 k-points) to 36 s (30 atoms, 120 k-points) on 16 vCPUs (AMD EPYC), summing to 23 min.", "r²SCAN single point, 2 runs (18 atoms, 60 k-points): 17 to 18 s each on 4 vCPUs (AMD EPYC).", "phono3py and FourPhonon, phonon Boltzmann transport with three-phonon scattering and randomly sampled four-phonon processes, after a fit of force constants to given forces (3 atoms, 5,733 three-phonon q-points): 5.4 min on 16 vCPUs (AMD EPYC).", "Together these used 7.6 vCPU-hours."]}}